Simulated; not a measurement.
{"formula": "NaB3O5", "space_group": "Pna2_1", "property": "refractive index and optical absorption", "method": {"name": "r²SCAN by independent particles, moved to HSE06's gap, without excitons, local fields, phonons or spin–orbit coupling", "program": "dft", "known_error": "In our tests on 54 crystals with direct gaps over 1.2 eV, it missed the refractive index measured below the gap by 3% on average, while Abbe numbers were about a quarter too high, and absorption near the edge was often only half the measured."}, "notes": ["The onsets share the error of HSE06's gap. In our tests on 19 crystals other than halides to which it gave over 6 eV, HSE06 missed the measured gap, mostly an edge of absorption, by 0.65 eV on average, and was usually too narrow.", "The remaining notes are on the crystal's structure and ground state.", "The gap in r²SCAN is typically 20 to 30% too narrow, by our tests."], "structure": {"cell": {"a": 9.095, "b": 7.864, "c": 4.892}, "sites": [["Na", "4a", 0.0865, 0.0702, 0], ["B", "4a", 0.0006, 0.3538, 0.3346], ["B", "4a", 0.163, 0.7494, 0.1845], ["B", "4a", 0.1898, 0.4536, 0.0079], ["O", "4a", 0.0481, 0.7793, 1.001], ["O", "4a", 0.0818, 0.5045, 0.8052], ["O", "4a", 0.126, 0.3246, 0.1906], ["O", "4a", 0.181, 0.8815, 0.3655], ["O", "4a", 0.2385, 0.601, 0.1776]], "relaxed_in": "r²SCAN", "starting_structure": "a calculated one from the Open Quantum Materials Database"}, "values": {"refractive_index_at_long_wavelengths": 1.56, "electronic_permittivity": 2.44, "refractive_index_at_589_nm": 1.57, "refractive_index_at_589_nm_by_polarisation": {"along a": 1.57, "along b": 1.6, "along c": 1.56}, "birefringence_at_long_wavelengths": 0.038, "birefringence_at_589_nm": 0.039, "abbe_number": 85, "onset_of_direct_absorption_at_1_per_μm_eV": 8.57, "onset_above_band_gap_eV": 0.6, "onset_of_direct_absorption_at_10_per_μm_eV": 9.06, "direct_absorption_at_589_nm_per_μm": 0, "efficiency_of_an_ideal_solar_cell_0.5_μm_thick_by_direct_absorption_percent": 0.0}, "measured": ["Measured on NaB3O5 (phase not stated): refractive index 1.53 (at 589 nm, middle principal value).", "Measured on NaB3O5 (phase not stated): refractive index 1.583 (at 589 nm, greatest principal value).", "Measured on NaB3O5 (phase not stated): refractive index 1.518 (at 589 nm, least principal value)."], "ground_state": {"method": "r²SCAN", "program": "dft", "energy_above_hull_meV_per_atom": 5, "magnetic_order": "none"}, "notes_on_the_results": {"notes": ["Every transition is moved up by 1.16 eV, which makes the least direct gap 8.01 eV, as in HSE06. The band gap in HSE06 is 7.97 eV, and without phonons nothing is absorbed between the two.", "The transition across r²SCAN's least direct gap, at Γ, is weak: its Kane energy 2|p|²/m is 0.19 eV, as a mean over polarisations (0.00 along a, 0.56 along b and 0.00 along c). That is summed over the 3 transitions within about 0.03 eV of the lowest. The first transition at that point whose mean Kane energy is 1 eV or more lies 0.57 eV higher.", "Direct absorption that is under 1 per μm, but can still matter in a thick piece, begins at the least direct gap of 8.01 eV.", "Some polarisation reaches 1 per μm at 8.42 eV, and at 8.63 eV all of them do, a spread of 0.21 eV. By axis, it is first reached at 8.63 eV along a, 8.42 eV along b and 8.55 eV along c.", "Up to 15 eV, the mean ε₂, smoothed by 0.1 eV, has a peak of 3.0 at 10.8 eV."]}, "run_times": {"this_property": ["HSE06 single point with band energies (36 atoms, 16 k-points, bands at 4 k-points): 17 s on 16 vCPUs (AMD EPYC).", "r²SCAN single point with independent-particle optics (36 atoms, 54 k-points, 193 bands, k·p interpolation between the k-points): 2.1 min on 4 vCPUs (Intel Xeon).", "r²SCAN single point with independent-particle optics (36 atoms, 54 k-points, 1 k-point for the optics, 67 empty bands): 57 s on 4 vCPUs (Intel Xeon).", "Together these used 17 vCPU-minutes."]}}